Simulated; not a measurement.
{"formula": "PbCdS2", "space_group": "R-3m", "property": "Bader charges", "method": {"name": "r²SCAN, with Bader's analysis of the density", "program": "our DFT code", "known_error": "In our tests on over 100 crystals, our DFT code's and VASP's mean charges of an element differed by 0.01 e in the median, and by about 0.3 e at most, in perchlorates, where our DFT code's match a calculation with all the electrons."}, "notes": ["A Bader charge is not an oxidation state: in a salt it's usually smaller, and in an alloy it also counts how the atoms share the space.", "Our own script averages the atoms' charges, and gives any maximum of the density on a bond between two like atoms of a non-metal or metalloid to those atoms.", "The values leave out spin–orbit coupling.", "The remaining notes are on the crystal's structure and ground state.", "With spin–orbit coupling a gap in r²SCAN is usually too narrow, so it needn't be nearer the real one than the gap without."], "caution": "The crystal's structure or ground state is in some doubt; see the notes after the results.", "structure": {"cell": {"a": 4.035, "c": 19.828}, "sites": [["Pb", "3a", 0, 0, 0], ["Cd", "3b", 0, 0, 0.5], ["S", "6c", 0, 0, 0.2412]], "relaxed_in": "r²SCAN", "starting_structure": "a calculated one from the Alexandria database"}, "values": {"mean_charges_e": {"Pb": 1.07, "Cd": 1.0, "S": -1.03}, "mean_basin_volumes_Å3": {"Pb": 23.7, "Cd": 17.3, "S": 26.1}}, "ground_state": {"method": "r²SCAN", "program": "our DFT code", "energy_above_hull_meV_per_atom": 56, "magnetic_order": "none"}, "notes_on_the_results": {"notes": ["The remaining notes are on the crystal's structure and ground state.", "Spin–orbit coupling narrows the gap in r²SCAN little, if at all. In our tests on such compounds of Pb, Bi or Po, that gap was typically 20 to 30% narrower than HSE06's, which may itself be too wide."]}, "run_times": {"this_property": ["Our DFT code, r²SCAN single point with Bader charges (4 atoms, 500 k-points): 5 s on 4 vCPUs (Intel Xeon)."]}}